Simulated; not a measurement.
{"formula": "Cu2Ge", "space_group": "I4/mmm", "property": "plasma frequency and Fermi velocity", "method": {"name": "r²SCAN", "program": "The DFT code and BoltzTraP2 26.3.1", "known_error": "In our tests on 28 metals, its plasma frequencies missed the measured ones by 13% in the median and were mostly too high, most of all in the magnets Fe and FeSn, at 1.7 and 2.6 times the measured."}, "notes": ["BoltzTraP2 interpolated the bands from 399 irreducible k-points. The sums over the Fermi surface are at 300 K, without spin–orbit coupling. The plasma frequency is Drude's, unscreened. All electrons are taken to have one mean free path λ, which isn't calculated. Correlations that make electrons heavier are left out."], "caution": "The crystal's structure or ground state is in some doubt; see the notes after the results.", "values": {"plasma_frequency_eV": 8.44, "rms_fermi_velocity_1e5_m_per_s": 11.2, "resistivity_times_mean_free_path_1e-16_ohm_m2": 8.05, "lowest_plasma_frequency_eV": 7.11, "highest_plasma_frequency_eV": 9.03, "resistivity_times_mean_free_path_along_best_axis_1e-16_ohm_m2": 7.14, "resistivity_times_mean_free_path_along_worst_axis_1e-16_ohm_m2": 10.8}, "structure": {"cell": {"a": 3.237, "c": 7.543}, "sites": [["Cu", "4e", 0, 0, 0.3301], ["Ge", "2a", 0, 0, 0]], "relaxed_in": "r²SCAN", "starting_structure": "a calculated one from the Alexandria database"}, "ground_state": {"method": "r²SCAN", "program": "dft", "energy_above_hull_meV_per_atom": 116, "magnetic_order": "none"}, "notes_on_the_results": {"notes": ["The plasma frequency is 9.03 eV in the ab plane and 7.11 along c, with a root mean square of 8.44. On their own k-mesh, these sums have 0.29 states per eV and atom at the Fermi level.", "The resistivity times λ is 7.14 × 10⁻¹⁶ Ω m² in the ab plane and 10.8 along c, with a harmonic mean of 8.05.", "The remaining notes are on the crystal's structure and ground state.", "Another structure of this formula, one from Alexandria in space group P4/nmm, lies 35 meV per atom below the crystal."]}, "run_times": {"this_property": ["r²SCAN single point with band energies, 3 runs (3 atoms, 1,152 k-points): from 8 s (bands at 180 k-points) to 10 s (bands at 399 k-points) on 4 vCPUs (AMD EPYC), summing to 26 s.", "BoltzTraP2, band interpolation and Boltzmann transport, 2 runs (3 atoms, 3 bands): 9 s (180 irreducible k-points) and 9 s (399 irreducible k-points) on 4 vCPUs (AMD EPYC).", "Together these used 2.9 vCPU-minutes."]}}